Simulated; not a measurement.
{"formula": "Li3Fe3O8", "space_group": "C2/m", "property": "refractive index and optical absorption", "method": {"name": "r²SCAN+U by independent particles, moved to HSE06's gap, without excitons, local fields, phonons or spin–orbit coupling", "program": "dft", "known_error": "We have no test on magnets, and in our tests on 54 other crystals with direct gaps over 1.2 eV, it missed the refractive index measured below the gap by 3% on average."}, "notes": ["HSE06 can hold up moments and open a false gap in a compound that is really a metal, as many with one d electron or a mixed valence are.", "The onsets share the error of HSE06's gap. In our tests on 44 magnetic insulators of 3d metals, HSE06 missed the measured gap, mostly an edge of absorption, by 0.7 eV on average, and was usually too wide.", "Coordinates of k are in the reciprocal axes of the conventional cell.", "The remaining notes are on the crystal's structure and ground state.", "In our tests on oxides, the gap in r²SCAN with a U missed measured ones by 0.5 eV on average, and was about as often too wide as too narrow.", "r²SCAN+U can choose the wrong magnetic order, or give one to a crystal that really has none."], "caution": "Some of these results are doubtful; see the notes after them.", "values": {"refractive_index_at_long_wavelengths": 2.6, "electronic_permittivity": 6.74, "refractive_index_at_589_nm": 3.18, "refractive_index_at_589_nm_by_polarisation": {"nearly perpendicular to the ab plane": 2.67, "at 4° from a": 3.39, "along b": 3.44}, "birefringence_at_long_wavelengths": 0.476, "birefringence_at_589_nm": 0.772, "abbe_number": null, "onset_of_direct_absorption_at_1_per_μm_eV": 2.1, "onset_above_band_gap_eV": 0.59, "onset_of_direct_absorption_at_10_per_μm_eV": 2.39, "direct_absorption_at_589_nm_per_μm": 1.2, "efficiency_of_an_ideal_solar_cell_0.5_μm_thick_by_direct_absorption_percent": 13.8}, "structure": {"cell": {"a": 9.898, "b": 5.849, "c": 5.854, "beta": 126.13}, "sites": [["Li", "2a", 0, 0, 0], ["Li", "4i", 0.3776, 0, 0.1548], ["Fe", "2c", 0, 0, 0.5], ["Fe", "4f", 0.25, 0.25, 0.5], ["O", "4i", 0.2324, 0, 0.7386], ["O", "4i", 0.25, 0, 0.3039], ["O", "8j", 0.017, 0.2225, 0.2895]], "relaxed_in": "r²SCAN+U (U = 2.5 eV on Fe)", "starting_structure": "a calculated one from the Materials Project"}, "ground_state": {"method": "r²SCAN+U", "program": "dft", "energy_above_hull_meV_per_atom": 101, "magnetic_order": "ferromagnetic", "kind_of_order_is_decided_in_this_method": false}, "notes_on_the_results": {"notes": ["Every transition is moved up by 1.16 eV, which makes the least direct gap 2.04 eV, as in HSE06. The band gap in HSE06 is 1.51 eV, and without phonons nothing is absorbed between the two.", "The transition across r²SCAN+U's least direct gap, at the zone-boundary point k = (0, 0, 0.5), is forbidden or nearly so: its Kane energy 2|p|²/m is under 0.01 eV. The first transition at that point whose mean Kane energy is 1 eV or more lies 1.98 eV higher.", "The polarisations' onsets lie close together: their spread, from where one reaches 1 per μm to where all do, is 0.06 eV.", "Up to 9 eV, the mean ε₂, smoothed by 0.1 eV, has peaks of 8.4 at 4.0 eV and 7.5 at 5.6 eV.", "Light of 589 nm lies above the direct gap, so the index there is the real part of a complex one, which we haven't tested and which can change fast with the wavelength. The mean index rises by 0.1894 from 656 to 486 nm, for an Abbe number of 11.6, which doesn't count, since the crystal absorbs at or near those wavelengths.", "Sunlight (AM1.5G) offers 28.8 mA/cm² above the band gap of 1.51 eV, of which a film 500 nm thick on a mirror, with no reflection at its front, absorbs 12.7 by direct transitions. With only the radiative loss of a perfect absorber with that gap, a film's efficiency would be 13.8%. With so indirect a gap a real film also absorbs with a phonon's help, as silicon does, and could be far more efficient. That is as uncertain as the absorption near the edge.", "The shift exceeds the gap that it corrects, so the strength of the absorption near the edge is uncertain. Where that absorption is strong, the index is uncertain too, even at long wavelengths. In a magnet one shift for all transitions is crude, and those within an ion's own shell, which colour many such crystals, are missing.", "The remaining notes are on the crystal's structure and ground state.", "The magnetic order is undecided, since the lowest states are too close to rank with confidence.", "The gap depends on the order: in r²SCAN+U and on the same k-points, another state, with opposed spins and no net moment, has a gap that is 0.35 eV wider."]}, "run_times": {"this_property": ["HSE06 single point with band energies (14 atoms, 60 k-points, bands at 4 k-points, spin-polarised): 18 s on 16 vCPUs (AMD EPYC).", "r²SCAN+U single point with independent-particle optics (14 atoms, 384 k-points, 108 bands, k·p interpolation between the k-points, spin-polarised): 46 s on 16 vCPUs (AMD EPYC).", "r²SCAN+U single point with independent-particle optics (14 atoms, 384 k-points, 1 k-point for the optics, 33 empty bands, spin-polarised): 23 s on 16 vCPUs (AMD EPYC).", "Together these used 23 vCPU-minutes."]}}